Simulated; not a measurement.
{"formula": "SrNiO3", "space_group": "P6_3/mmc", "property": "core-level shift in X-ray photoemission", "of": {"line": "Sr 3d", "reference": "strontium, in space group 225"}, "method": {"name": "r²SCAN without a U or spin–orbit coupling, with a core electron taken out of one atom in a supercell of 60 atoms, and the valence electrons relaxed (ΔSCF). Our own script subtracts the reference crystal's result", "program": "VASP 6.6.1, with our DFT code and pydefect 0.10.1 for a charged supercell's images", "known_error": "In our tests on 16 lines of oxides with a gap, 11 shifts were 0.4 to 1.5 eV above the measured ones, by 1.1 on average, and the others, which were Ti's and those of the narrow-gap Bi₂O₂Se, were up to 0.8 below them."}, "notes": ["The hole leaves the supercell charged. The screening part includes a correction of +0.41 eV for its periodic images, with the electrons' permittivity of 4.6 to 8.1 that our DFT code gives in r²SCAN.", "Counted from the valence band's top, as the known error's measurements of such crystals are too, a shift tells as much of that top as of the atom's charge. Counted from the Fermi level, as most spectra are, the line would lie higher by up to that top's real distance from the conduction band. The top is r²SCAN's, whose error differs between kinds of state, so a small shift between two crystals with unlike tops may be the functional's.", "A positive shift is a higher binding energy than the reference's. The initial-state part is from the level's depth in the ground state, and the screening part is positive where the hole is screened less well than in the reference. Satellites, vibrations and surfaces are left out.", "The level's depth is from the crystal's own cell, and the screening part from two runs of the supercell with the same settings, with the hole and without. There the hole's atom is a species of its own, and the others may have softer PAW files.", "The reference was calculated at its measured structure.", "The remaining notes are on the crystal's structure and ground state.", "In a compound of low-spin Fe, Co or Ni without moments, the gap in r²SCAN+U can be too wide as well as too narrow."], "caution": "The crystal's structure or ground state is in some doubt; see the notes after the results.", "structure": {"cell": {"a": 5.379, "c": 4.735}, "sites": [["Sr", "2c", "1/3", "2/3", 0.25], ["Ni", "2a", 0, 0, 0], ["O", "6h", 0.8459, 0.6918, 0.25]], "relaxed_in": "r²SCAN+U (U = 2.4 eV on Ni)", "starting_structure": "a calculated one from the Materials Cloud three-dimensional crystals database, as copied in the data set Massive Atomic Diversity"}, "values": {"binding_energy_from_the_valence_band_top_eV": 131.71, "binding_energy_shift_eV": -2.49, "initial_state_part_eV": -4.1, "screening_part_eV": 1.61, "counted_from": "the valence band's top", "reference_counted_from": "the Fermi level"}, "ground_state": {"method": "r²SCAN+U", "program": "our DFT code", "energy_above_hull_meV_per_atom": 17, "magnetic_order": "none"}, "notes_on_the_results": {"notes": ["The remaining notes are on the crystal's structure and ground state.", "The crystal lies 17 meV per atom above another structure of this formula, one from our own calculations in space group Pnma."]}, "run_times": {"this_property": ["Our DFT code, r²SCAN DFPT permittivity and Born charges with their ground state (10 atoms, 6×6×6 k-mesh, 6×6×6 k-mesh for the density and further k-points of its own for the field's response): 9 s on 16 vCPUs (AMD EPYC).", "pydefect, image-charge correction: 2 s on 4 vCPUs (AMD EPYC).", "Its runs, timed or not, include those on its reference."]}}